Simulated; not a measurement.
{"formula": "V2S3", "space_group": "P-1", "property": "surface energy and work function", "of": {"face": "(0 1 0)", "termination": "half a plane of VS2, with half a plane of VS2 at 1.20 Å and V2S2 at 2.20 Å beneath it as cut"}, "method": {"name": "r²SCAN on a slab", "program": "dft", "known_error": "In our r²SCAN tests on four faces of Fe and Ni, work functions were 0.25 to 1.0 eV too low, and Fe's mean surface energy matched measurement; other magnets' are untested."}, "notes": ["The slab was started in the crystal's magnetic order, and no other was tried at the face.", "The surface stress is rough: in our test on one face of a metal, it went from 0.8 to 1.9 N/m with the mesh and the thickness.", "The moments are sizes, for each element's outermost atoms, however deep those lie. Each is within a sphere whose radius is about 0.4 of its atom's shortest bond, so a change in that bond at the face changes the value by that alone.", "The cut isn't flat, but goes round some atoms.", "The cut breaks 15.1 V–S (2.35 to 2.45 Å) and 1.9 V–V (2.95 Å) bonds per nm², for the two new faces together.", "The slab is bare and stoichiometric. A learned potential (PET-OMat) chose its cut and starting positions, from which r²SCAN relaxed it. A reconstruction may have been missed, and no other thickness was tried.", "The remaining notes are on the crystal's structure and ground state.", "Without a U, r²SCAN can turn an insulating sulfide or selenide with moments into a metal, as r²SCAN did GaV₄S₈ in our tests, though most such metals had no gap in HSE06 either.", "r²SCAN can give a metal moments that are too large, or that the real one lacks, and can choose the wrong order.", "r²SCAN's large moments on V made several metals' volumes over 5% too large in our tests."], "caution": "The crystal's structure or ground state is in some doubt; see the notes after the results.", "structure": {"cell": {"a": 5.995, "b": 6.615, "c": 8.816, "alpha": 99.78, "beta": 90.2, "gamma": 90.03}, "sites": [["V", "2i", 0.2323, 0.1001, 0.0758], ["V", "2i", 0.2357, 0.7471, 0.7454], ["V", "2i", 0.243, 0.4126, 0.4284], ["V", "2i", 0.2609, 0.7556, 0.2484], ["S", "2i", 0.0751, 0.0828, 0.8286], ["S", "2i", 0.0854, 0.4253, 0.1718], ["S", "2i", 0.0875, 0.7512, 0.4972], ["S", "2i", 0.4106, 0.7667, 0.9971], ["S", "2i", 0.4183, 0.0933, 0.3239], ["S", "2i", 0.4216, 0.4228, 0.668]], "relaxed_in": "r²SCAN", "starting_structure": "a calculated one from the Open Quantum Materials Database", "slab": {"atoms": 80, "thickness_A": 13.0, "surface_cell": {"a": 8.82, "b": 11.99, "gamma": 90.2}}}, "values": {"surface_energy_J_per_m2": 0.76, "work_function_eV": 5.27, "tensile_surface_stress_averaged_over_directions_N_per_m": 0.2, "outer_atoms_move_out_from_slab_middle_A": {"V": -0.52, "S": {"least": 0.04, "greatest": 0.3}}, "moment_within_spheres_of_topmost_atoms_μB": {"V": 0.04}, "their_moment_within_spheres_in_the_crystal_μB": {"V": 1.51}}, "ground_state": {"method": "r²SCAN", "program": "dft", "energy_above_hull_meV_per_atom": 18, "magnetic_order": "antiferromagnetic", "kind_of_order_is_decided_in_this_method": false}, "notes_on_the_results": {"notes": ["Another cut of this face gives 0.76 J/m².", "The remaining notes are on the crystal's structure and ground state.", "The crystal's relaxation began in space group R-3 with 10 atoms in the primitive cell, and didn't keep that symmetry.", "The magnetic order is undecided, since the states that were compared may fill their orbitals differently.", "Against the structure on which the magnetic orders were first compared, the lowest one's relaxation strains the crystal by up to 3.4% and shifts atoms by up to 0.17 Å."]}, "run_times": {"this_property": ["The learned potential PET-OMat, first guess at the structure, which DFT may not use (40 atoms): 13 s on 4 vCPUs (Intel Xeon).", "The learned potential PET-OMat, screening and relaxations of candidate slabs, 4 runs: from 2.0 min (at most 96 atoms, 1 face) to 8.3 min (at most 159 atoms, 8 faces) on 16 vCPUs (AMD EPYC), summing to 17 min.", "r²SCAN relaxation in a fixed cell, 5 runs (spin-polarised, cell with vacuum): from 4.0 min (80 atoms, 20 k-points, 7 steps) to 10 min (80 atoms, 20 k-points, 12 steps) on 16 vCPUs (AMD EPYC), summing to 35 min.", "r²SCAN single point, 8 runs (spin-polarised): from 3.8 min (80 atoms, 35 k-points, cell with vacuum) to 8.0 min (120 atoms, 24 k-points, cell with vacuum) on 16 vCPUs (AMD EPYC), summing to 44 min.", "Together these used 25 vCPU-hours.", "These runs were for 5 cuts of its faces together."]}}